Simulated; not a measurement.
{"formula": "TiRuRhAl", "space_group": "F-43m", "property": "band gap", "method": {"name": "HSE06, without phonons or spin–orbit coupling, but for the values that name the coupling", "program": "dft"}, "notes": ["The change that spin–orbit coupling makes to the gap is from HSE06 made self-consistent with it.", "Coordinates of k are in the reciprocal axes of the conventional cell."], "structure": {"cell": {"a": 6.048}, "sites": [["Ti", "4a", 0, 0, 0], ["Ru", "4c", 0.25, 0.25, 0.25], ["Rh", "4d", 0.75, 0.75, 0.75], ["Al", "4b", 0.5, 0.5, 0.5]], "relaxed_in": "r²SCAN", "starting_structure": "a calculated one from the Alexandria database"}, "values": {"band_gap_eV": 0.48, "gap_type": "direct", "valence_top_at": "Γ", "conduction_bottom_at": "Γ", "least_direct_gap_eV": 0.48, "band_gap_with_spin_orbit_eV": 0.45, "gap_type_with_spin_orbit": "indirect, but nearly direct", "conduction_bottom_with_spin_orbit_at": "near k = (0.57, 0, 0)", "least_direct_gap_with_spin_orbit_eV": 0.46}, "ground_state": {"method": "r²SCAN", "program": "dft", "energy_above_hull_meV_per_atom": 0, "band_gap_eV": 0.08, "magnetic_order": "none"}, "notes_on_the_results": {"notes": ["The conduction bands are as low at a point near k = (0.57, 0, 0), to within 0.01 eV."], "on_the_method": {"known_error": "In our tests on 13 compounds of Ru, Rh or Os without moments, to which it gave under 2.3 eV, HSE06's gap was always wider than the measured one, by 0.35 eV on average."}}, "run_times": {"this_property": ["HSE06 single point with band energies, 2 runs (4 atoms, 7×7×7 k-mesh): 13 s (bands at 3 k-points) and 16 s (bands at 2 k-points) on 16 vCPUs (AMD EPYC).", "r²SCAN+SOC single point with band energies (4 atoms, 8×8×8 k-mesh, with a search for the band edges over many further k-points): 11 s on 4 vCPUs (AMD EPYC).", "HSE06+SOC single point with band energies, 2 runs (4 atoms, 7×7×7 k-mesh): 1.9 min (bands at 1 k-point) and 1.9 min (bands at 2 k-points) on 16 vCPUs (AMD EPYC).", "Together these used 70 vCPU-minutes."]}}